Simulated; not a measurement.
{"formula": "BaInO3", "space_group": "Pm-3m", "property": "Raman spectrum", "method": {"name": "harmonic modes at Γ, from force constants by displacements in r²SCAN", "program": "The DFT code, with our own scripts for the modes and their symmetries", "known_error": "In our tests on 8 metals, half of 23 measured Raman lines were met within 2.1%, but three were 13 to 15% off."}, "notes": ["The magnetic order has less symmetry than the atoms, and the modes are averaged over its domains, so any splitting that it causes is left out.", "Scattering by magnons is left out.", "The k-points can move a metal's low modes far: in our tests a denser mesh raised one by half in one metal, and made a large imaginary one real in another.", "The remaining notes are on the crystal's structure and ground state.", "r²SCAN can give a metal moments that are too large, or that the real one lacks, and can choose the wrong order."], "caution": "Some of these results are doubtful; see the notes after them.", "structure": {"cell": {"a": 4.23}, "sites": [["Ba", "1a", 0, 0, 0], ["In", "1b", 0.5, 0.5, 0.5], ["O", "3c", 0, 0.5, 0.5]], "relaxed_in": "r²SCAN", "starting_structure": "a calculated one from the Materials Project"}, "values": {"lines_allowed_by_symmetry": 0, "strongest_line_cm-1": null, "strongest_line_percent_of_area": null, "strongest_line_efficiency_1e-9_per_cm_per_sr": 0, "total_efficiency_1e-9_per_cm_per_sr": 0, "lines": [], "optical_modes_by_where_symmetry_allows_them": {"infrared": "3T1u", "neither Raman nor infrared": "T2u"}}, "ground_state": {"method": "r²SCAN", "program": "dft", "energy_above_hull_meV_per_atom": 140, "magnetic_order": "ferromagnetic"}, "notes_on_the_results": {"notes": ["There is no first-order Raman line. Weaker scattering by pairs of phonons isn't calculated.", "Its harmonic spectrum, by frozen waves, has a mode of 28i cm⁻¹ at R, so the crystal may distort at 0 K, and all of this is for the undistorted structure. r²SCAN can invent an imaginary mode in a magnetic metal: in our test it gave a stable ferromagnet (hcp Co) a large one, in two programs.", "The remaining notes are on the crystal's structure and ground state.", "The crystal's relaxation began in space group Amm2 with 10 atoms in the primitive cell, and ended within 0.03 Å of the higher symmetry of space group Pm-3m.", "The crystal's carriers and moments are those of holes in its anions' p bands. A functional without exact exchange spreads such holes too far, and so can a hybrid on the same symmetric structure. A real crystal would probably trap them, on single anions or in bonds between two, and not be a magnetic metal."]}, "run_times": {"this_property": ["r²SCAN finite-difference Γ-point phonons with their ground state (5 atoms, 1,152 k-points, spin-polarised): 3.7 min on 16 vCPUs (Intel Xeon)."]}}